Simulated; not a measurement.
{"formula": "C9H8F7NSi", "space_group": "P-1", "property": "electric field gradients and quadrupole couplings", "method": {"name": "r²SCAN+rVV10", "program": "dft", "known_error": "In our tests on 74 crystals, 83 quadrupole couplings of various elements lay typically 10% from the measured ones, and within 25% four times in five, though small ones can be far off."}, "notes": ["The gradients are for atoms at rest. Vzz is the tensor's principal value of largest size. A coupling is the size of eQVzz/h, for the isotope's tabulated quadrupole moment Q (Stone, IAEA, INDC(NDS)-0833, 2021). A site's number counts its element's sites in the structure's order.", "Our tests had no ²H, and no ¹⁴N in a molecule. Where water or a CH₃, NH₃ or NH₄ group turns, a measured coupling is an average, and can be far smaller.", "The remaining notes are on the crystal's structure and ground state.", "In a crystal of molecules, the gap in r²SCAN+rVV10 was typically 35 to 45% narrower than by G₀W₀ in our tests."], "caution": "Some of these results are doubtful; see the notes after them.", "structure": {"cell": {"a": 5.382, "b": 10.88, "c": 9.993, "alpha": 69.49, "beta": 81.95, "gamma": 74.74}, "sites": [["N", "2i", 0.215, 0.4449, 0.3305], ["H", "2i", -0.1553, 0.6742, 0.4579], ["H", "2i", 0.119, 0.4544, 0.7835], ["H", "2i", -0.022, 0.7156, 0.5852], ["H", "2i", 0.0961, 0.4333, 0.1392], ["H", "2i", 0.1282, 0.5665, 0.5409], ["H", "2i", 0.4441, 0.2708, 0.2851], ["H", "2i", 0.5598, 0.3171, 0.4144], ["H", "2i", 0.587, 0.4115, 0.2312], ["Si", "2i", 0.2057, 0.6561, 0.0822], ["C", "2i", -0.0567, 0.6319, 0.558], ["C", "2i", -0.0009, 0.0014, 0.7115], ["C", "2i", 0.0864, 0.5061, 0.1949], ["C", "2i", 0.1015, 0.1082, 0.8624], ["C", "2i", 0.1271, 0.7929, 0.1636], ["C", "2i", 0.2312, 0.9018, 0.3172], ["C", "2i", 0.1671, 0.0063, 0.802], ["C", "2i", 0.2885, 0.8008, 0.256], ["C", "2i", 0.4641, 0.3566, 0.314], ["F", "2i", 0.0787, 0.7167, 0.9315], ["F", "2i", 0.0569, 0.9053, 0.6523], ["F", "2i", 0.2695, 0.1083, 0.9493], ["F", "2i", 0.3938, 0.9078, 0.4026], ["F", "2i", 0.3873, 0.9132, 0.8318], ["F", "2i", 0.5105, 0.7079, 0.2892], ["F", "2i", 0.4907, 0.3759, 0.9518]], "relaxed_in": "r²SCAN+rVV10", "starting_structure": "a measured one from the Crystallography Open Database"}, "values": {"sites": {"N": {"Vzz_1e21_V_per_m2": -11.7, "asymmetry": 0.12, "Vzz_axis": "at 71° to its shortest bond (to C)", "isotope": "14N", "quadrupole_coupling_size_MHz": 5.78, "highest_NQR_line_MHz": 4.52}, "H1": {"Vzz_1e21_V_per_m2": 2.77, "asymmetry": 0.06, "isotope": "2H", "quadrupole_coupling_size_MHz": 0.191, "highest_NQR_line_MHz": 0.146}, "H2": {"Vzz_1e21_V_per_m2": 2.69, "asymmetry": 0.06, "isotope": "2H", "quadrupole_coupling_size_MHz": 0.186, "highest_NQR_line_MHz": 0.143}, "H3": {"Vzz_1e21_V_per_m2": 2.6, "asymmetry": 0.07, "isotope": "2H", "quadrupole_coupling_size_MHz": 0.179, "highest_NQR_line_MHz": 0.137}, "H4": {"Vzz_1e21_V_per_m2": 2.57, "asymmetry": 0.09, "isotope": "2H", "quadrupole_coupling_size_MHz": 0.178, "highest_NQR_line_MHz": 0.137}, "H5": {"Vzz_1e21_V_per_m2": 2.74, "asymmetry": 0.07, "isotope": "2H", "quadrupole_coupling_size_MHz": 0.189, "highest_NQR_line_MHz": 0.146}, "H6": {"Vzz_1e21_V_per_m2": 2.59, "asymmetry": 0.07, "isotope": "2H", "quadrupole_coupling_size_MHz": 0.179, "highest_NQR_line_MHz": 0.137}, "H7": {"Vzz_1e21_V_per_m2": 2.84, "asymmetry": 0.06, "isotope": "2H", "quadrupole_coupling_size_MHz": 0.196, "highest_NQR_line_MHz": 0.15}, "H8": {"Vzz_1e21_V_per_m2": 2.79, "asymmetry": 0.06, "isotope": "2H", "quadrupole_coupling_size_MHz": 0.193, "highest_NQR_line_MHz": 0.148}, "Si": {"Vzz_1e21_V_per_m2": -5.9, "asymmetry": 0.6}, "C1": {"Vzz_1e21_V_per_m2": 2.33, "asymmetry": 0.15}, "C2": {"Vzz_1e21_V_per_m2": 3.8, "asymmetry": 0.72}, "C3": {"Vzz_1e21_V_per_m2": 2.23, "asymmetry": 0.42}, "C4": {"Vzz_1e21_V_per_m2": 3.8, "asymmetry": 0.8}, "C5": {"Vzz_1e21_V_per_m2": -1.52, "asymmetry": 0.89}, "C6": {"Vzz_1e21_V_per_m2": 4.22, "asymmetry": 0.38}, "C7": {"Vzz_1e21_V_per_m2": 4.21, "asymmetry": 0.39}, "C8": {"Vzz_1e21_V_per_m2": 3.91, "asymmetry": 0.78}, "C9": {"Vzz_1e21_V_per_m2": 2.33, "asymmetry": 0.12}, "F1": {"Vzz_1e21_V_per_m2": 10.2, "asymmetry": 0.04}, "F2": {"Vzz_1e21_V_per_m2": 29.0, "asymmetry": 0.16}, "F3": {"Vzz_1e21_V_per_m2": 28.3, "asymmetry": 0.17}, "F4": {"Vzz_1e21_V_per_m2": 29.2, "asymmetry": 0.11}, "F5": {"Vzz_1e21_V_per_m2": 29.1, "asymmetry": 0.14}, "F6": {"Vzz_1e21_V_per_m2": 28.3, "asymmetry": 0.14}, "F7": {"Vzz_1e21_V_per_m2": 10.5, "asymmetry": 0.09}}}, "ground_state": {"method": "r²SCAN+rVV10", "program": "dft", "energy_above_hull_meV_per_atom": 443, "magnetic_order": "none"}, "notes_on_the_results": {"notes": ["By Löwdin's projections, N's p orbital along the axis of Vzz holds 1.69 electrons, and the two across it 1.12 each on average. These counts move charge from anions to cations, so they compare only between sites with like neighbours, and to about 0.03 electron. In our tests such counts followed large changes of a gradient, but not always those of about 10%.", "Where the asymmetry is near 1, Vzz's sign and axis say little.", "The remaining notes are on the crystal's structure and ground state.", "The crystal's relaxation moved far from the starting structure.", "Its volume ends 11% smaller and its cell's a ends 9% shorter than in the measured structure from which it began. The calculation leaves out thermal and zero-point expansion."]}, "run_times": {"this_property": ["r²SCAN+rVV10 single point with electric field gradients (52 atoms, 84 k-points): 18 s on 16 vCPUs (AMD EPYC).", "r²SCAN+rVV10 single point (52 atoms, 84 k-points): 39 s on 16 vCPUs (Intel Xeon).", "Together these used 15 vCPU-minutes."]}}